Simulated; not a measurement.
{"series": "the step X–F + H₂O → X–OH + HF (X is the site's own atom), at the dangling bonds in a stack of SiO₂ on strained Si₀.₅Ge₀.₅(001)", "what_changes": "the site", "about": "These values are gathered from the members' own records, and the series may have further members that aren't given here. A pair of members is compared in the methods that have both. The methods disagree on it if two put it in opposite orders, each by more than any stated margin, and it's otherwise too close to tell if one is within that margin. Signs are counted likewise. A percentage is null where the mean size is within the margin. Agreement between methods doesn't show that they're right.", "quantities": [{"quantity": "the barrier from the start, in eV", "methods_and_checks": ["Plane-wave PAW DFT, with waves that fade out about a cutoff of 510 eV and end at 561, the one k-point (¼, ¼, ¼) and 0.01 eV of Gaussian smearing. A learned potential proposed each route, and r²SCAN and HSE06 each relaxed its ends and its elastic band, unless a member's note says otherwise. The other hybrids are single points on HSE06's path, and the other functionals on r²SCAN's. Each member has its own lowest route, so the partner atoms can differ, as well as what the series changes. A route has a start and an end. Each is this route's own local minimum, with the reactants or the products side by side, and their lowest form can lie well under it. A site alone was relaxed once from the clean stack's structure, with no search for lower forms. Against 10 measured activation energies of H₂'s reaction with dangling bonds and of the H's loss, with zero-point terms, HSE06 was 0.35 eV off on average (16% of their size). That missed our marks, but beat predicting no change between like cases. The others' mean misses were: HISS 0.36 eV (17%), r²SCAN 0.39 eV (18%). At the Si and Ge of a channel, its barriers counted from H₂ in the gas were on average 0.33 eV too low (21%), and its energies to free an H atom 0.48 eV too high (18%). Some of the measured barriers count from H₂ dissolved in the oxide, which could move that first error by 0.1 eV (6%) either way. Those are all in Si, SiGe, SiC or SiO₂, and no other material's, passivant's or step's energy was checked. On SiO₂ on strained Si₀.₅Ge₀.₅(001): The disorder of so small a cell leaves a built-in field of about 0.5 V/nm in the film, in HSE06, which shifts its levels with depth."], "members": [{"member": "a dangling bond on Si, backed by three O, at H113, 3.6 Å into the amorphous SiO₂ from interface 2, strained Si₀.₅Ge₀.₅(001) under SiO₂", "note": "In r²SCAN another route's end, with the products placed otherwise, lies 0.22 eV under this one's, so the barrier from there is that much higher.", "HSE06": 1.29, "HISS": 1.4, "r²SCAN": 1.27, "r²SCAN+rVV10": 1.25, "RPBE": 1.23}, {"member": "a dangling bond on Si, backed by two Si and one Ge (a centre of the Pb family), at H106, 0.9 Å into the Si₀.₅Ge₀.₅ from interface 1, strained Si₀.₅Ge₀.₅(001) under SiO₂", "note": "In r²SCAN another route's start, with the reactants placed otherwise, lies 0.27 eV under this one's, so the barrier from there is that much higher.", "HSE06": 0.85, "HISS": 0.95, "r²SCAN": 0.89, "r²SCAN+rVV10": 0.89, "RPBE": 0.76}], "agreement": {"margin": 0.05, "all methods": {"on_each_member's_sign": {"agree": 2, "disagree": 0}, "on_each_pair's_order": {"agree": 1, "disagree": 0}}, "HISS against HSE06": {"on_each_member's_sign": {"agree": 2, "disagree": 0}, "on_each_pair's_order": {"agree": 1, "disagree": 0}, "mean_difference": 0.105, "mean_absolute_difference_as_percent_of_the_mean_size": 9.8, "mean_absolute_difference_in_changes_between_members_as_percent_of_their_mean_size": 2.3}, "r²SCAN against HSE06": {"on_each_member's_sign": {"agree": 2, "disagree": 0}, "on_each_pair's_order": {"agree": 1, "disagree": 0}, "mean_difference": 0.01, "mean_absolute_difference_as_percent_of_the_mean_size": 2.8, "mean_absolute_difference_in_changes_between_members_as_percent_of_their_mean_size": 13.6}, "r²SCAN+rVV10 against HSE06": {"on_each_member's_sign": {"agree": 2, "disagree": 0}, "on_each_pair's_order": {"agree": 1, "disagree": 0}, "mean_difference": 0.0, "mean_absolute_difference_as_percent_of_the_mean_size": 3.7, "mean_absolute_difference_in_changes_between_members_as_percent_of_their_mean_size": 18.2}, "RPBE against HSE06": {"on_each_member's_sign": {"agree": 2, "disagree": 0}, "on_each_pair's_order": {"agree": 1, "disagree": 0}, "mean_difference": -0.075, "mean_absolute_difference_as_percent_of_the_mean_size": 7.0, "mean_absolute_difference_in_changes_between_members_as_percent_of_their_mean_size": 6.8}}}, {"quantity": "the reverse barrier, in eV", "methods_and_checks": ["Plane-wave PAW DFT, with waves that fade out about a cutoff of 510 eV and end at 561, the one k-point (¼, ¼, ¼) and 0.01 eV of Gaussian smearing. A learned potential proposed each route, and r²SCAN and HSE06 each relaxed its ends and its elastic band, unless a member's note says otherwise. The other hybrids are single points on HSE06's path, and the other functionals on r²SCAN's. Each member has its own lowest route, so the partner atoms can differ, as well as what the series changes. A route has a start and an end. Each is this route's own local minimum, with the reactants or the products side by side, and their lowest form can lie well under it. A site alone was relaxed once from the clean stack's structure, with no search for lower forms. Against 10 measured activation energies of H₂'s reaction with dangling bonds and of the H's loss, with zero-point terms, HSE06 was 0.35 eV off on average (16% of their size). That missed our marks, but beat predicting no change between like cases. The others' mean misses were: HISS 0.36 eV (17%), r²SCAN 0.39 eV (18%). At the Si and Ge of a channel, its barriers counted from H₂ in the gas were on average 0.33 eV too low (21%), and its energies to free an H atom 0.48 eV too high (18%). Some of the measured barriers count from H₂ dissolved in the oxide, which could move that first error by 0.1 eV (6%) either way. Those are all in Si, SiGe, SiC or SiO₂, and no other material's, passivant's or step's energy was checked. On SiO₂ on strained Si₀.₅Ge₀.₅(001): The disorder of so small a cell leaves a built-in field of about 0.5 V/nm in the film, in HSE06, which shifts its levels with depth."], "members": [{"member": "a dangling bond on Si, backed by three O, at H113, 3.6 Å into the amorphous SiO₂ from interface 2, strained Si₀.₅Ge₀.₅(001) under SiO₂", "note": "In r²SCAN another route's end, with the products placed otherwise, lies 0.22 eV under this one's, so the barrier from there is that much higher.", "HSE06": 0.61, "HISS": 0.7, "r²SCAN": 0.63, "r²SCAN+rVV10": 0.64, "RPBE": 0.48}, {"member": "a dangling bond on Si, backed by two Si and one Ge (a centre of the Pb family), at H106, 0.9 Å into the Si₀.₅Ge₀.₅ from interface 1, strained Si₀.₅Ge₀.₅(001) under SiO₂", "note": "In r²SCAN another route's start, with the reactants placed otherwise, lies 0.27 eV under this one's, so the barrier from there is that much higher.", "HSE06": 0.97, "HISS": 1.06, "r²SCAN": 0.94, "r²SCAN+rVV10": 0.93, "RPBE": 0.83}], "agreement": {"margin": 0.05, "all methods": {"on_each_member's_sign": {"agree": 2, "disagree": 0}, "on_each_pair's_order": {"agree": 1, "disagree": 0}}, "HISS against HSE06": {"on_each_member's_sign": {"agree": 2, "disagree": 0}, "on_each_pair's_order": {"agree": 1, "disagree": 0}, "mean_difference": 0.09, "mean_absolute_difference_as_percent_of_the_mean_size": 11.4, "mean_absolute_difference_in_changes_between_members_as_percent_of_their_mean_size": 0.0}, "r²SCAN against HSE06": {"on_each_member's_sign": {"agree": 2, "disagree": 0}, "on_each_pair's_order": {"agree": 1, "disagree": 0}, "mean_difference": -0.005, "mean_absolute_difference_as_percent_of_the_mean_size": 3.2, "mean_absolute_difference_in_changes_between_members_as_percent_of_their_mean_size": 13.9}, "r²SCAN+rVV10 against HSE06": {"on_each_member's_sign": {"agree": 2, "disagree": 0}, "on_each_pair's_order": {"agree": 1, "disagree": 0}, "mean_difference": -0.005, "mean_absolute_difference_as_percent_of_the_mean_size": 4.4, "mean_absolute_difference_in_changes_between_members_as_percent_of_their_mean_size": 19.4}, "RPBE against HSE06": {"on_each_member's_sign": {"agree": 2, "disagree": 0}, "on_each_pair's_order": {"agree": 1, "disagree": 0}, "mean_difference": -0.135, "mean_absolute_difference_as_percent_of_the_mean_size": 17.1, "mean_absolute_difference_in_changes_between_members_as_percent_of_their_mean_size": 2.8}}}, {"quantity": "the reaction energy, in eV", "methods_and_checks": ["Plane-wave PAW DFT, with waves that fade out about a cutoff of 510 eV and end at 561, the one k-point (¼, ¼, ¼) and 0.01 eV of Gaussian smearing. A learned potential proposed each route, and r²SCAN and HSE06 each relaxed its ends and its elastic band, unless a member's note says otherwise. The other hybrids are single points on HSE06's path, and the other functionals on r²SCAN's. Each member has its own lowest route, so the partner atoms can differ, as well as what the series changes. A route has a start and an end. Each is this route's own local minimum, with the reactants or the products side by side, and their lowest form can lie well under it. A site alone was relaxed once from the clean stack's structure, with no search for lower forms. Against 10 measured activation energies of H₂'s reaction with dangling bonds and of the H's loss, with zero-point terms, HSE06 was 0.35 eV off on average (16% of their size). That missed our marks, but beat predicting no change between like cases. The others' mean misses were: HISS 0.36 eV (17%), r²SCAN 0.39 eV (18%). At the Si and Ge of a channel, its barriers counted from H₂ in the gas were on average 0.33 eV too low (21%), and its energies to free an H atom 0.48 eV too high (18%). Some of the measured barriers count from H₂ dissolved in the oxide, which could move that first error by 0.1 eV (6%) either way. Those are all in Si, SiGe, SiC or SiO₂, and no other material's, passivant's or step's energy was checked. On SiO₂ on strained Si₀.₅Ge₀.₅(001): The disorder of so small a cell leaves a built-in field of about 0.5 V/nm in the film, in HSE06, which shifts its levels with depth."], "members": [{"member": "a dangling bond on Si, backed by three O, at H113, 3.6 Å into the amorphous SiO₂ from interface 2, strained Si₀.₅Ge₀.₅(001) under SiO₂", "note": "In r²SCAN another route's end, with the products placed otherwise, lies 0.22 eV under this one's, so the barrier from there is that much higher.", "HSE06": 0.68, "HISS": 0.69, "r²SCAN": 0.64, "r²SCAN+rVV10": 0.61, "RPBE": 0.75}, {"member": "a dangling bond on Si, backed by two Si and one Ge (a centre of the Pb family), at H106, 0.9 Å into the Si₀.₅Ge₀.₅ from interface 1, strained Si₀.₅Ge₀.₅(001) under SiO₂", "note": "In r²SCAN another route's start, with the reactants placed otherwise, lies 0.27 eV under this one's, so the barrier from there is that much higher.", "HSE06": -0.11, "HISS": -0.11, "r²SCAN": -0.05, "r²SCAN+rVV10": -0.04, "RPBE": -0.07}], "agreement": {"margin": 0.05, "all methods": {"on_each_member's_sign": {"agree": 1, "disagree": 0, "too_close_to_tell": 1}, "on_each_pair's_order": {"agree": 1, "disagree": 0}}, "HISS against HSE06": {"on_each_member's_sign": {"agree": 2, "disagree": 0}, "on_each_pair's_order": {"agree": 1, "disagree": 0}, "mean_difference": 0.005, "mean_absolute_difference_as_percent_of_the_mean_size": 1.3, "mean_absolute_difference_in_changes_between_members_as_percent_of_their_mean_size": 1.3}, "r²SCAN against HSE06": {"on_each_member's_sign": {"agree": 1, "disagree": 0, "too_close_to_tell": 1}, "on_each_pair's_order": {"agree": 1, "disagree": 0}, "mean_difference": 0.01, "mean_absolute_difference_as_percent_of_the_mean_size": 12.7, "mean_absolute_difference_in_changes_between_members_as_percent_of_their_mean_size": 12.7}, "r²SCAN+rVV10 against HSE06": {"on_each_member's_sign": {"agree": 1, "disagree": 0, "too_close_to_tell": 1}, "on_each_pair's_order": {"agree": 1, "disagree": 0}, "mean_difference": 0.0, "mean_absolute_difference_as_percent_of_the_mean_size": 17.7, "mean_absolute_difference_in_changes_between_members_as_percent_of_their_mean_size": 17.7}, "RPBE against HSE06": {"on_each_member's_sign": {"agree": 2, "disagree": 0}, "on_each_pair's_order": {"agree": 1, "disagree": 0}, "mean_difference": 0.055, "mean_absolute_difference_as_percent_of_the_mean_size": 13.9, "mean_absolute_difference_in_changes_between_members_as_percent_of_their_mean_size": 3.8}}}, {"quantity": "the top's height over the separated reactants, with the site neutral, any molecule in the gas and any carrier at the band edge of Si₀.₅Ge₀.₅, in eV", "methods_and_checks": ["Plane-wave PAW DFT, with waves that fade out about a cutoff of 510 eV and end at 561, the one k-point (¼, ¼, ¼) and 0.01 eV of Gaussian smearing. A learned potential proposed each route, and r²SCAN and HSE06 each relaxed its ends and its elastic band, unless a member's note says otherwise. The other hybrids are single points on HSE06's path, and the other functionals on r²SCAN's. Each member has its own lowest route, so the partner atoms can differ, as well as what the series changes. A route has a start and an end. Each is this route's own local minimum, with the reactants or the products side by side, and their lowest form can lie well under it. A site alone was relaxed once from the clean stack's structure, with no search for lower forms. Against 10 measured activation energies of H₂'s reaction with dangling bonds and of the H's loss, with zero-point terms, HSE06 was 0.35 eV off on average (16% of their size). That missed our marks, but beat predicting no change between like cases. The others' mean misses were: HISS 0.36 eV (17%), r²SCAN 0.39 eV (18%). At the Si and Ge of a channel, its barriers counted from H₂ in the gas were on average 0.33 eV too low (21%), and its energies to free an H atom 0.48 eV too high (18%). Some of the measured barriers count from H₂ dissolved in the oxide, which could move that first error by 0.1 eV (6%) either way. Those are all in Si, SiGe, SiC or SiO₂, and no other material's, passivant's or step's energy was checked. On SiO₂ on strained Si₀.₅Ge₀.₅(001): The disorder of so small a cell leaves a built-in field of about 0.5 V/nm in the film, in HSE06, which shifts its levels with depth."], "members": [{"member": "a dangling bond on Si, backed by three O, at H113, 3.6 Å into the amorphous SiO₂ from interface 2, strained Si₀.₅Ge₀.₅(001) under SiO₂", "note": "In r²SCAN another route's end, with the products placed otherwise, lies 0.22 eV under this one's, so the barrier from there is that much higher.", "HSE06": 1.25, "HISS": 1.28, "r²SCAN": 1.02, "r²SCAN+rVV10": 0.81, "RPBE": 1.58}, {"member": "a dangling bond on Si, backed by two Si and one Ge (a centre of the Pb family), at H106, 0.9 Å into the Si₀.₅Ge₀.₅ from interface 1, strained Si₀.₅Ge₀.₅(001) under SiO₂", "note": "In r²SCAN another route's start, with the reactants placed otherwise, lies 0.27 eV under this one's, so the barrier from there is that much higher.", "HSE06": 1.08, "HISS": 1.1, "r²SCAN": 0.85, "r²SCAN+rVV10": 0.63, "RPBE": 1.44}], "agreement": {"margin": 0.05, "all methods": {"on_each_member's_sign": {"agree": 2, "disagree": 0}, "on_each_pair's_order": {"agree": 1, "disagree": 0}}, "HISS against HSE06": {"on_each_member's_sign": {"agree": 2, "disagree": 0}, "on_each_pair's_order": {"agree": 1, "disagree": 0}, "mean_difference": 0.025, "mean_absolute_difference_as_percent_of_the_mean_size": 2.1, "mean_absolute_difference_in_changes_between_members_as_percent_of_their_mean_size": 5.9}, "r²SCAN against HSE06": {"on_each_member's_sign": {"agree": 2, "disagree": 0}, "on_each_pair's_order": {"agree": 1, "disagree": 0}, "mean_difference": -0.23, "mean_absolute_difference_as_percent_of_the_mean_size": 19.7, "mean_absolute_difference_in_changes_between_members_as_percent_of_their_mean_size": 0.0}, "r²SCAN+rVV10 against HSE06": {"on_each_member's_sign": {"agree": 2, "disagree": 0}, "on_each_pair's_order": {"agree": 1, "disagree": 0}, "mean_difference": -0.445, "mean_absolute_difference_as_percent_of_the_mean_size": 38.2, "mean_absolute_difference_in_changes_between_members_as_percent_of_their_mean_size": 5.9}, "RPBE against HSE06": {"on_each_member's_sign": {"agree": 2, "disagree": 0}, "on_each_pair's_order": {"agree": 1, "disagree": 0}, "mean_difference": 0.345, "mean_absolute_difference_as_percent_of_the_mean_size": 29.6, "mean_absolute_difference_in_changes_between_members_as_percent_of_their_mean_size": 17.6}}}]}